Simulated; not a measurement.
{"material": "Pd₃P on SiGe(001)", "family": "metallic compounds on silicon and germanium", "design": {"semiconductor": "SiGe", "face": "(001)", "contact": "Pd3P"}, "name": "Pd₃P on SiGe(001)", "semiconductor": "SiGe", "semiconductor_face": "(001)", "contact": "Pd3P", "contact_structure": "relaxed from COD 1539070", "contact_space_group": "Pnma", "spin": "none, so any magnetic order is left out", "terminating_element": null, "segregated_element": null, "method": "Periodic cells of alternating semiconductor and contact, each with two interfaces and its own orientation of the contact, which takes the strain. The learned potential PET-MAD chose each cell's endings and arrangement. Our DFT code then relaxed all but the semiconductor's middle in r²SCAN (PAW, 480 eV). A barrier joins r²SCAN's Fermi level to the bulk's HSE06 band edges through the electrostatic potential in that middle, with spin–orbit coupling in the valence edge. It and the interface energy are means of the cell's two interfaces. The interface energy is against the bulk semiconductor and the strained contact, whose strain energy is the learned potential's, at the chemical potentials given, which are in the middle of any range that is left free, and against the pure element for any added atoms. That with no reservoir has each cell at the potentials that favour it least, of those that the two crystals allow. A relaxation has settled once its forces are under 0.12 eV/Å and the next step promises under 0.03 eV, or once they are under 0.35 eV/Å and two steps have gained under 0.03 eV.", "check_against_measurements": {"summary": "This method failed its comparison with measurements on such contacts. Against published barriers of 12 compound contacts on Si and Ge, half of them sputtered nitrides and most with one reading, it was 0.30 eV off (root mean square). The difference between two contacts was 0.36 eV off, which is worse than the 0.26 eV of predicting none, and had the right sign in only 7 of 18 pairs that differ by 0.2 eV or more. Three of the nitrides, including the worst miss, had an amorphous layer at the interface, which the calculation lacks, but it fails without them too. SiGe and interface energies are unchecked. So these values are this method's, and aren't known to be a real contact's.", "properties": {}}, "notes": ["every interface is clean and at 0 K; the search lets the outer 3 to 4 Å of each crystal mix, which for a reactive metal can take up most or all of the contact, as that may be only 11 Å thick", "the search is short and can miss the lowest arrangement, and the barriers have no image lowering or band bending", "the k-mesh is shifted to leave out the zone's centre, so states at a band's very edge aren't sampled; a negative barrier means that the Fermi level lies in the band, and its size is rough", "VASP supplied the band edges' small steps from the k-mesh to the true extrema, and the spin–orbit shift", "SiGe is an ordered crystal, which stands for the alloy with equal parts"], "caution": "Some of these results are doubtful; see the notes after them.", "electron_barrier_eV": 0.7, "hole_barrier_eV": 0.33, "hse06_band_gap_eV": 1.03, "interface_energy_J_per_m2": 0.23, "interface_energy_with_no_reservoir_J_per_m2": 0.7, "values_are": "means over the cells", "cells_without_a_result": 0, "barrier_standard_error_eV": 0.1, "barrier_standard_error_is": "from the 0.14 eV by which such a contact's cells usually scatter", "chemical_potentials_against_the_elements_eV": {"Si": 0.01, "Ge": 0.01, "Pd": -0.34, "P": -1.05}, "cells": [{"contact_face": "(101)", "contact_strains_percent": [5.1, -1.6], "area_angstrom2": 61.5, "formula": "Ge36P12Pd47Si40", "electron_barrier_eV": 0.68, "hole_barrier_eV": 0.35, "interface_energy_J_per_m2": 0.1, "k_mesh": [4, 4, 1], "largest_force_eV_per_angstrom": 0.072, "relaxation_settled": true, "thickest_mixed_layer_angstrom": 2.2, "contact_atoms": 59, "contact_atoms_over_3.6_angstrom_from_the_semiconductors": 32, "structure_from_the_learned_potential": {"lattice_angstrom": [[7.841, 0.0, 0.0], [0.0, 7.841, 0.0], [1.73, -3.283, 40.063]], "species": ["P", "P", "Pd", "Pd", "Pd", "Pd", "P", "P", "Pd", "Pd", "Pd", "Pd", "Pd", "Pd", "Pd", "Pd", "Si", "Si", "Si", "Si", "Pd", "Ge", "Ge", "Ge", "Ge", "Si", "Si", "Si", "Si", "Ge", "Ge", "Ge", "Ge", "Si", "Si", "Si", "Si", "Ge", "Ge", "Ge", "Ge", "Si", "Si", "Si", "Si", "Ge", "Ge", "Ge", "Ge", "Si", "Si", "Si", "Si", "Ge", "Ge", "Ge", "Ge", "Si", "Si", "Si", "Si", "Ge", "Ge", "Ge", "Ge", "Si", "Si", "Si", "Si", "Ge", "Ge", "Ge", "Ge", "Si", "Si", "Si", "Si", "Ge", "Ge", "Ge", "Ge", "Si", "Si", "Si", "Si", "Ge", "Ge", "Ge", "Ge", "Pd", "Pd", "Pd", "Si", "Si", "Si", "Pd", "Si", "Pd", "Pd", "Pd", "Pd", "Pd", "Pd", "P", "P", "Pd", "Pd", "Pd", "Pd", "P", "P", "Pd", "Pd", "Pd", "Pd", "Pd", "Pd", "Pd", "Pd", "P", "P", "Pd", "Pd", "Pd", "Pd", "P", "P", "Pd", "Pd", "Pd", "Pd", "Pd", "Pd", "Pd", "Pd"], "cartesian_positions_angstrom": [[1.984, 6.386, -15.883], [1.953, 2.755, -15.639], [7.353, 7.313, -15.41], [4.39, 7.272, -15.47], [3.453, 4.615, -15.416], [0.474, 4.641, -15.376], [5.841, 1.355, -15.238], [5.889, 5.568, -14.828], [0.467, 1.856, -14.035], [3.491, 1.844, -14.075], [5.892, 3.351, -13.846], [1.966, 7.281, -13.562], [5.881, 0.484, -13.103], [1.969, 4.328, -13.05], [7.312, 5.761, -12.89], [4.454, 5.759, -12.91], [7.832, 3.448, -12.268], [3.945, 3.437, -12.287], [0.205, 0.115, -12.094], [3.722, 0.111, -12.092], [5.88, 4.017, -10.922], [3.931, 5.99, -10.463], [7.828, 5.995, -10.45], [0.021, 1.879, -10.412], [3.902, 1.884, -10.418], [1.961, 5.836, -9.115], [5.88, 1.944, -9.052], [5.876, 5.922, -9.053], [1.963, 1.991, -9.014], [1.964, 7.816, -7.68], [5.88, 3.934, -7.649], [1.961, 3.939, -7.627], [5.881, 0.012, -7.597], [3.929, 3.925, -6.244], [3.905, -0.003, -6.248], [-0.009, 3.925, -6.246], [0.017, -0.003, -6.25], [3.921, 5.881, -4.852], [3.921, 1.96, -4.852], [0.0, 5.881, -4.852], [0.0, 1.96, -4.852], [5.881, 1.96, -3.465], [5.881, 5.881, -3.465], [1.96, 1.96, -3.465], [1.96, 5.881, -3.465], [5.881, 3.921, -2.079], [5.881, 0.0, -2.079], [1.96, 3.921, -2.079], [1.96, 0.0, -2.079], [0.0, 0.0, -0.693], [0.0, 3.921, -0.693], [3.921, 0.0, -0.693], [3.921, 3.921, -0.693], [0.0, 1.96, 0.693], [0.0, 5.881, 0.693], [3.921, 1.96, 0.693], [3.921, 5.881, 0.693], [1.96, 5.881, 2.079], [1.96, 1.96, 2.079], [5.881, 5.881, 2.079], [5.881, 1.96, 2.079], [1.96, 0.0, 3.465], [1.96, 3.921, 3.465], [5.881, 0.0, 3.465], [5.881, 3.921, 3.465], [3.921, 3.921, 4.852], [3.921, 0.0, 4.852], [7.841, 3.921, 4.852], [7.841, 0.0, 4.852], [3.911, 5.864, 6.236], [3.92, 1.978, 6.242], [7.844, 5.866, 6.252], [7.852, 1.969, 6.249], [5.864, 5.842, 7.623], [5.881, 2.013, 7.628], [1.965, 5.834, 7.656], [1.969, 1.974, 7.658], [5.789, 7.845, 8.902], [1.966, 7.82, 8.984], [5.899, 3.932, 9.114], [1.997, 3.903, 9.127], [7.749, 0.032, 10.252], [3.908, 7.768, 10.437], [0.02, 4.002, 10.552], [3.962, 3.864, 10.57], [0.014, 1.892, 11.738], [0.203, 6.113, 11.83], [3.935, 1.831, 11.897], [3.985, 5.845, 11.939], [5.967, 0.005, 12.252], [2.172, 7.252, 12.879], [7.546, 4.208, 13.343], [1.369, 1.642, 13.722], [6.193, 1.876, 13.732], [5.816, 5.892, 13.683], [5.01, 3.8, 14.35], [1.292, 5.715, 14.351], [3.767, 1.227, 14.303], [2.269, 3.652, 14.586], [3.681, 6.157, 15.395], [6.139, 7.709, 15.202], [-0.157, 2.404, 15.496], [1.212, 7.774, 15.554], [3.831, 4.02, 16.392], [3.564, 0.448, 16.543], [6.153, 4.909, 16.732], [1.152, 5.172, 16.801], [5.146, 2.174, 16.875], [2.278, 2.402, 17.158], [7.395, 6.974, 17.07], [7.726, 3.394, 17.657], [7.618, 1.118, 18.192], [2.273, 7.444, 18.257], [5.118, 7.314, 18.01], [3.598, 4.843, 18.479], [7.616, 6.014, 19.195], [1.193, 3.487, 19.627], [6.119, 3.422, 19.375], [3.686, 1.873, 19.547], [3.794, 7.465, 20.07], [3.62, 3.918, 20.625], [6.128, 0.524, 20.626], [1.174, 0.692, 20.727], [5.148, 5.731, 20.807], [2.248, 5.887, 20.85], [7.447, 2.495, 21.012], [7.672, 6.757, 21.378], [7.64, 4.542, 22.086], [2.292, 2.962, 22.217], [5.158, 2.933, 22.066], [3.667, 0.365, 22.274], [7.638, 1.542, 23.091], [1.214, 6.848, 23.346], [6.167, 6.84, 23.26], [3.693, 5.268, 23.381]]}, "structure_relaxed_in_r2scan": {"lattice_angstrom": [[7.841, 0.0, 0.0], [0.0, 7.841, 0.0], [1.737, -3.212, 40.08]], "species": ["P", "P", "Pd", "Pd", "Pd", "Pd", "P", "P", "Pd", "Pd", "Pd", "Pd", "Pd", "Pd", "Pd", "Pd", "Si", "Si", "Si", "Si", "Pd", "Ge", "Ge", "Ge", "Ge", "Si", "Si", "Si", "Si", "Ge", "Ge", "Ge", "Ge", "Si", "Si", "Si", "Si", "Ge", "Ge", "Ge", "Ge", "Si", "Si", "Si", "Si", "Ge", "Ge", "Ge", "Ge", "Si", "Si", "Si", "Si", "Ge", "Ge", "Ge", "Ge", "Si", "Si", "Si", "Si", "Ge", "Ge", "Ge", "Ge", "Si", "Si", "Si", "Si", "Ge", "Ge", "Ge", "Ge", "Si", "Si", "Si", "Si", "Ge", "Ge", "Ge", "Ge", "Si", "Si", "Si", "Si", "Ge", "Ge", "Ge", "Ge", "Pd", "Pd", "Pd", "Si", "Si", "Si", "Pd", "Si", "Pd", "Pd", "Pd", "Pd", "Pd", "Pd", "P", "P", "Pd", "Pd", "Pd", "Pd", "P", "P", "Pd", "Pd", "Pd", "Pd", "Pd", "Pd", "Pd", "Pd", "P", "P", "Pd", "Pd", "Pd", "Pd", "P", "P", "Pd", "Pd", "Pd", "Pd", "Pd", "Pd", "Pd", "Pd"], "cartesian_positions_angstrom": [[2.021, 6.431, -15.848], [1.898, 2.74, -15.528], [7.339, 7.393, -15.356], [4.377, 7.274, -15.478], [3.425, 4.581, -15.545], [0.461, 4.673, -15.449], [5.794, 1.413, -15.089], [5.924, 5.604, -14.825], [0.439, 1.852, -13.916], [3.521, 1.842, -14.047], [5.902, 3.406, -13.812], [1.965, 7.284, -13.563], [5.871, 0.462, -12.998], [1.974, 4.171, -13.179], [7.352, 5.775, -12.945], [4.402, 5.767, -13.008], [7.858, 3.551, -12.11], [3.941, 3.51, -12.172], [0.256, 0.089, -12.002], [3.662, 0.086, -12.012], [5.866, 4.274, -10.954], [3.901, 6.018, -10.493], [7.858, 6.019, -10.46], [0.061, 1.88, -10.398], [3.864, 1.88, -10.415], [1.967, 5.785, -9.118], [5.877, 1.953, -9.081], [5.874, 5.95, -9.057], [1.968, 1.946, -8.968], [1.965, 7.765, -7.676], [5.88, 3.944, -7.672], [1.962, 3.91, -7.617], [5.879, 0.035, -7.613], [3.931, 3.922, -6.246], [3.907, -0.007, -6.246], [-0.01, 3.923, -6.248], [0.015, -0.008, -6.25], [3.921, 5.881, -4.852], [3.921, 1.96, -4.852], [0.0, 5.881, -4.852], [0.0, 1.96, -4.852], [5.881, 1.96, -3.465], [5.881, 5.881, -3.465], [1.96, 1.96, -3.465], [1.96, 5.881, -3.465], [5.881, 3.921, -2.079], [5.881, 0.0, -2.079], [1.96, 3.921, -2.079], [1.96, 0.0, -2.079], [0.0, 0.0, -0.693], [0.0, 3.921, -0.693], [3.921, 0.0, -0.693], [3.921, 3.921, -0.693], [0.0, 1.96, 0.693], [0.0, 5.881, 0.693], [3.921, 1.96, 0.693], [3.921, 5.881, 0.693], [1.96, 5.881, 2.079], [1.96, 1.96, 2.079], [5.881, 5.881, 2.079], [5.881, 1.96, 2.079], [1.96, 0.0, 3.465], [1.96, 3.921, 3.465], [5.881, 0.0, 3.465], [5.881, 3.921, 3.465], [3.921, 3.921, 4.852], [3.921, 0.0, 4.852], [7.841, 3.921, 4.852], [7.841, 0.0, 4.852], [3.92, 5.864, 6.232], [3.924, 1.971, 6.243], [7.849, 5.862, 6.248], [7.852, 1.971, 6.238], [5.873, 5.836, 7.619], [5.893, 2.002, 7.62], [1.975, 5.826, 7.636], [1.964, 1.942, 7.638], [5.837, 7.839, 8.902], [1.982, 7.797, 8.984], [5.886, 3.921, 9.105], [2.015, 3.873, 9.07], [7.789, 0.004, 10.3], [3.936, 7.798, 10.403], [0.052, 3.975, 10.467], [3.936, 3.858, 10.553], [0.053, 1.904, 11.745], [0.239, 5.985, 11.849], [4.011, 1.831, 11.94], [3.937, 5.884, 11.873], [6.022, -0.046, 12.198], [2.12, 7.325, 12.836], [7.521, 4.361, 13.626], [1.302, 1.685, 13.776], [6.145, 1.856, 13.634], [5.668, 5.902, 13.653], [4.984, 3.762, 14.404], [1.384, 5.797, 14.367], [3.675, 1.249, 14.368], [2.236, 3.674, 14.672], [3.691, 6.17, 15.452], [6.086, 7.709, 15.189], [-0.264, 2.318, 15.536], [1.251, 7.821, 15.631], [3.851, 4.058, 16.435], [3.543, 0.439, 16.587], [6.184, 4.914, 16.802], [1.18, 5.243, 16.877], [5.091, 2.167, 16.904], [2.257, 2.442, 17.203], [7.369, 7.016, 17.063], [7.828, 3.378, 17.609], [7.611, 1.102, 18.26], [2.31, 7.528, 18.385], [5.12, 7.344, 18.047], [3.645, 4.856, 18.526], [7.596, 6.048, 19.226], [1.186, 3.483, 19.686], [6.184, 3.376, 19.292], [3.729, 1.911, 19.57], [3.88, 7.503, 20.168], [3.514, 3.926, 20.642], [6.147, 0.492, 20.716], [1.168, 0.78, 20.849], [5.139, 5.664, 20.8], [2.239, 5.959, 20.861], [7.372, 2.537, 21.045], [7.757, 6.751, 21.401], [7.655, 4.544, 22.144], [2.299, 3.066, 22.326], [5.134, 2.984, 22.032], [3.648, 0.391, 22.338], [7.611, 1.604, 23.137], [1.19, 6.876, 23.436], [6.204, 6.8, 23.253], [3.698, 5.391, 23.395]]}}, {"contact_face": "(001)", "contact_strains_percent": [5.1, -2.2], "area_angstrom2": 92.2, "formula": "Ge48P20Pd74Si54", "electron_barrier_eV": 0.73, "hole_barrier_eV": 0.31, "interface_energy_J_per_m2": 0.36, "depth_of_the_deepest_atom_whose_bonding_differs_from_the_bulks_angstrom": 4.1, "k_mesh": [4, 2, 1], "largest_force_eV_per_angstrom": 0.094, "relaxation_settled": true, "thickest_mixed_layer_angstrom": 3.1, "contact_atoms": 94, "contact_atoms_over_3.6_angstrom_from_the_semiconductors": 49, "structure_from_the_learned_potential": {"lattice_angstrom": [[7.841, 0.0, 0.0], [0.0, 11.762, 0.0], [1.685, -5.075, 38.413]], "species": ["Pd", "Pd", "Pd", "Pd", "Pd", "Pd", "P", "P", "P", "P", "Pd", "Si", "Pd", "Pd", "Pd", "Si", "Pd", "Pd", "Pd", "Si", "Pd", "Pd", "Pd", "Si", "Si", "Si", "Pd", "Pd", "Ge", "Ge", "Ge", "Ge", "Ge", "Ge", "Si", "Si", "Si", "Si", "Si", "Si", "Ge", "Ge", "Ge", "Ge", "Ge", "Ge", "Si", "Si", "Si", "Si", "Si", "Si", "Ge", "Ge", "Ge", "Ge", "Ge", "Ge", "Si", "Si", "Si", "Si", "Si", "Si", "Ge", "Ge", "Ge", "Ge", "Ge", "Ge", "Si", "Si", "Si", "Si", "Si", "Si", "Ge", "Ge", "Ge", "Ge", "Ge", "Ge", "Si", "Si", "Si", "Si", "Si", "Si", "Ge", "Ge", "Ge", "Ge", "Ge", "Ge", "Si", "Si", "Si", "Si", "Si", "Si", "Ge", "Ge", "Ge", "Ge", "Ge", "Ge", "Si", "Si", "Si", "Si", "Si", "Si", "Ge", "Ge", "Ge", "Pd", "Ge", "Ge", "Ge", "Si", "Pd", "Si", "Pd", "Si", "Si", "Si", "Pd", "Pd", "Pd", "Pd", "Pd", "Pd", "Pd", "Pd", "Si", "Pd", "Pd", "P", "Pd", "P", "P", "P", "Pd", "Pd", "Pd", "Pd", "Pd", "Pd", "Pd", "Pd", "Pd", "Pd", "Pd", "Pd", "P", "P", "P", "P", "Pd", "Pd", "Pd", "Pd", "Pd", "Pd", "Pd", "Pd", "Pd", "Pd", "Pd", "Pd", "P", "P", "P", "P", "Pd", "Pd", "Pd", "Pd", "Pd", "Pd", "Pd", "Pd", "Pd", "Pd", "Pd", "Pd", "P", "P", "P", "P", "Pd", "Pd", "Pd", "Pd", "Pd", "Pd"], "cartesian_positions_angstrom": [[0.92, 7.266, -15.479], [3.693, 1.299, -15.473], [6.221, 2.909, -15.231], [6.225, 8.875, -15.322], [0.939, 1.536, -15.303], [3.776, 7.55, -15.227], [2.466, 5.648, -14.911], [2.123, 11.25, -15.004], [5.819, 0.706, -14.383], [5.905, 6.479, -14.172], [7.604, 11.029, -14.107], [0.349, 3.48, -13.787], [2.694, 3.575, -13.834], [4.158, 10.833, -13.786], [1.802, 9.317, -13.557], [7.568, 7.942, -13.406], [0.963, 5.734, -12.987], [3.887, 6.124, -12.911], [6.22, 4.484, -12.837], [3.964, 8.546, -12.788], [4.493, 1.719, -12.747], [7.361, 1.602, -12.662], [6.068, 9.513, -12.329], [0.851, 11.428, -12.016], [4.032, 3.9, -11.864], [3.231, 11.711, -11.708], [7.394, 7.358, -11.123], [2.434, 7.848, -11.09], [0.148, 5.02, -10.579], [7.784, 2.445, -10.429], [0.063, 9.728, -10.425], [3.956, 9.829, -10.394], [3.934, 5.87, -10.364], [3.862, 2.003, -10.313], [6.026, 5.964, -9.197], [1.925, 5.772, -9.073], [5.934, 9.864, -9.032], [1.865, 1.985, -9.025], [5.87, 2.053, -9.009], [1.982, 9.631, -9.015], [5.903, 7.86, -7.676], [1.938, 11.714, -7.689], [5.884, 4.03, -7.654], [5.889, 0.066, -7.632], [1.938, 7.717, -7.602], [1.995, 3.89, -7.571], [3.899, 0.006, -6.266], [3.954, 3.936, -6.227], [3.933, 7.823, -6.263], [0.008, -0.001, -6.249], [-0.003, 3.93, -6.244], [-0.015, 7.837, -6.235], [3.921, 1.96, -4.852], [3.921, 5.881, -4.852], [3.921, 9.802, -4.852], [0.0, 1.96, -4.852], [0.0, 5.881, -4.852], [0.0, 9.802, -4.852], [5.881, 9.802, -3.465], [5.881, 1.96, -3.465], [5.881, 5.881, -3.465], [1.96, 9.802, -3.465], [1.96, 1.96, -3.465], [1.96, 5.881, -3.465], [5.881, 0.0, -2.079], [5.881, 3.921, -2.079], [5.881, 7.841, -2.079], [1.96, 0.0, -2.079], [1.96, 3.921, -2.079], [1.96, 7.841, -2.079], [0.0, 7.841, -0.693], [0.0, 0.0, -0.693], [0.0, 3.921, -0.693], [3.921, 7.841, -0.693], [3.921, 0.0, -0.693], [3.921, 3.921, -0.693], [0.0, 9.802, 0.693], [0.0, 1.96, 0.693], [0.0, 5.881, 0.693], [3.921, 9.802, 0.693], [3.921, 1.96, 0.693], [3.921, 5.881, 0.693], [1.96, 5.881, 2.079], [1.96, 9.802, 2.079], [1.96, 1.96, 2.079], [5.881, 5.881, 2.079], [5.881, 9.802, 2.079], [5.881, 1.96, 2.079], [1.96, 7.841, 3.465], [1.96, 0.0, 3.465], [1.96, 3.921, 3.465], [5.881, 7.841, 3.465], [5.881, 0.0, 3.465], [5.881, 3.921, 3.465], [3.921, 3.921, 4.852], [3.921, 7.841, 4.852], [3.921, 0.0, 4.852], [7.841, 3.921, 4.852], [7.841, 7.841, 4.852], [7.841, 0.0, 4.852], [3.924, 5.864, 6.268], [3.922, 9.814, 6.225], [3.924, 1.965, 6.282], [7.852, 5.874, 6.236], [7.841, 9.787, 6.232], [7.838, 1.969, 6.22], [5.876, 9.758, 7.616], [1.965, 9.747, 7.608], [5.91, 5.888, 7.648], [1.947, 5.877, 7.66], [1.927, 1.998, 7.693], [5.909, 1.997, 7.708], [1.88, 11.676, 8.997], [2.047, 7.828, 9.034], [5.788, 7.832, 9.032], [7.853, 1.676, 9.429], [1.935, 3.973, 9.171], [5.956, 11.684, 9.02], [5.94, 3.99, 9.156], [3.899, 0.657, 10.096], [3.949, 2.958, 10.217], [-0.003, 8.091, 10.252], [3.92, 7.168, 10.478], [0.006, 4.053, 10.769], [7.836, 11.744, 11.152], [3.954, 9.238, 11.494], [2.453, 11.087, 11.543], [5.374, 11.148, 11.559], [1.567, 1.969, 11.852], [2.507, 4.786, 11.803], [6.387, 2.003, 11.866], [7.899, 6.379, 11.776], [5.43, 4.779, 11.81], [7.841, 9.544, 12.092], [3.992, 2.739, 12.521], [2.324, 7.933, 12.643], [5.583, 7.896, 12.592], [3.946, 6.238, 12.99], [7.922, 3.966, 13.121], [3.868, 0.561, 13.259], [7.905, 1.792, 13.778], [7.891, 7.694, 13.77], [3.995, 10.051, 13.949], [1.527, 0.047, 14.18], [6.441, 11.805, 14.148], [3.953, 4.225, 14.314], [1.5, 5.943, 14.416], [6.42, 5.932, 14.38], [1.507, 2.954, 15.345], [1.507, 8.924, 15.208], [6.405, 2.945, 15.268], [6.43, 8.908, 15.134], [3.985, 1.317, 15.434], [3.971, 7.15, 15.182], [0.012, 4.707, 15.819], [0.015, 10.634, 15.7], [3.879, 3.358, 16.502], [3.879, 9.224, 16.174], [-0.006, 6.845, 16.773], [-0.016, 0.915, 16.738], [2.489, 5.144, 16.928], [2.495, 10.974, 16.86], [5.382, 5.088, 16.874], [5.369, 10.938, 16.751], [2.464, 2.039, 17.889], [2.486, 8.033, 17.812], [5.4, 2.139, 17.849], [5.355, 8.089, 17.708], [0.017, 3.859, 17.964], [0.009, 9.783, 17.86], [3.996, 6.354, 18.365], [4.012, 0.347, 18.319], [0.026, 1.73, 18.902], [0.075, 7.731, 18.908], [3.892, 4.218, 19.276], [3.886, 10.058, 19.332], [6.406, 6.013, 19.373], [6.383, 0.013, 19.398], [1.428, 5.955, 19.449], [1.411, -0.015, 19.554], [1.421, 2.929, 20.383], [1.459, 8.946, 20.448], [6.396, 2.924, 20.432], [6.4, 8.881, 20.362], [3.862, 1.199, 20.484], [3.866, 7.172, 20.514], [0.009, 4.707, 20.933], [-0.056, 10.62, 21.041], [4.084, 3.31, 21.375], [4.009, 9.282, 21.475], [0.098, 6.831, 21.848], [0.119, 0.916, 22.05], [2.531, 4.978, 21.886], [2.533, 10.974, 22.267], [5.446, 5.135, 21.89], [5.471, 11.023, 21.998]]}, "structure_relaxed_in_r2scan": {"lattice_angstrom": [[7.841, 0.0, 0.0], [0.0, 11.762, 0.0], [1.75, -5.031, 38.429]], "species": ["Pd", "Pd", "Pd", "Pd", "Pd", "Pd", "P", "P", "P", "P", "Pd", "Si", "Pd", "Pd", "Pd", "Si", "Pd", "Pd", "Pd", "Si", "Pd", "Pd", "Pd", "Si", "Si", "Si", "Pd", "Pd", "Ge", "Ge", "Ge", "Ge", "Ge", "Ge", "Si", "Si", "Si", "Si", "Si", "Si", "Ge", "Ge", "Ge", "Ge", "Ge", "Ge", "Si", "Si", "Si", "Si", "Si", "Si", "Ge", "Ge", "Ge", "Ge", "Ge", "Ge", "Si", "Si", "Si", "Si", "Si", "Si", "Ge", "Ge", "Ge", "Ge", "Ge", "Ge", "Si", "Si", "Si", "Si", "Si", "Si", "Ge", "Ge", "Ge", "Ge", "Ge", "Ge", "Si", "Si", "Si", "Si", "Si", "Si", "Ge", "Ge", "Ge", "Ge", "Ge", "Ge", "Si", "Si", "Si", "Si", "Si", "Si", "Ge", "Ge", "Ge", "Ge", "Ge", "Ge", "Si", "Si", "Si", "Si", "Si", "Si", "Ge", "Ge", "Ge", "Pd", "Ge", "Ge", "Ge", "Si", "Pd", "Si", "Pd", "Si", "Si", "Si", "Pd", "Pd", "Pd", "Pd", "Pd", "Pd", "Pd", "Pd", "Si", "Pd", "Pd", "P", "Pd", "P", "P", "P", "Pd", "Pd", "Pd", "Pd", "Pd", "Pd", "Pd", "Pd", "Pd", "Pd", "Pd", "Pd", "P", "P", "P", "P", "Pd", "Pd", "Pd", "Pd", "Pd", "Pd", "Pd", "Pd", "Pd", "Pd", "Pd", "Pd", "P", "P", "P", "P", "Pd", "Pd", "Pd", "Pd", "Pd", "Pd", "Pd", "Pd", "Pd", "Pd", "Pd", "Pd", "P", "P", "P", "P", "Pd", "Pd", "Pd", "Pd", "Pd", "Pd"], "cartesian_positions_angstrom": [[0.889, 7.198, -15.473], [3.686, 1.272, -15.536], [6.204, 2.918, -15.195], [6.223, 8.818, -15.292], [0.939, 1.493, -15.278], [3.787, 7.505, -15.229], [2.459, 5.604, -14.95], [2.144, 11.213, -15.048], [5.826, 0.725, -14.4], [5.894, 6.528, -14.09], [7.582, 10.982, -14.084], [0.342, 3.445, -13.762], [2.675, 3.552, -13.818], [4.174, 10.813, -13.823], [1.825, 9.252, -13.606], [7.595, 7.977, -13.378], [0.981, 5.693, -12.981], [3.858, 6.076, -12.917], [6.231, 4.472, -12.82], [3.996, 8.519, -12.865], [4.483, 1.704, -12.758], [7.329, 1.569, -12.657], [6.039, 9.497, -12.285], [0.833, 11.429, -12.013], [4.016, 3.894, -11.872], [3.218, 11.684, -11.728], [7.561, 7.396, -11.113], [2.544, 7.85, -11.102], [0.162, 5.007, -10.598], [7.79, 2.437, -10.419], [0.028, 9.759, -10.392], [3.969, 9.845, -10.378], [3.952, 5.824, -10.347], [3.883, 1.961, -10.314], [6.057, 5.973, -9.217], [1.923, 5.767, -9.06], [5.925, 9.902, -8.98], [1.87, 1.972, -9.031], [5.888, 2.05, -8.993], [1.981, 9.647, -8.999], [5.911, 7.857, -7.686], [1.94, 11.718, -7.68], [5.881, 4.045, -7.667], [5.876, 0.086, -7.596], [1.934, 7.724, -7.602], [1.994, 3.874, -7.568], [3.894, 0.012, -6.251], [3.958, 3.935, -6.226], [3.94, 7.819, -6.268], [0.007, 0.002, -6.24], [-0.008, 3.928, -6.246], [-0.018, 7.837, -6.23], [3.921, 1.96, -4.852], [3.921, 5.881, -4.852], [3.921, 9.802, -4.852], [0.0, 1.96, -4.852], [0.0, 5.881, -4.852], [0.0, 9.802, -4.852], [5.881, 9.802, -3.465], [5.881, 1.96, -3.465], [5.881, 5.881, -3.465], [1.96, 9.802, -3.465], [1.96, 1.96, -3.465], [1.96, 5.881, -3.465], [5.881, 0.0, -2.079], [5.881, 3.921, -2.079], [5.881, 7.841, -2.079], [1.96, 0.0, -2.079], [1.96, 3.921, -2.079], [1.96, 7.841, -2.079], [0.0, 7.841, -0.693], [0.0, 0.0, -0.693], [0.0, 3.921, -0.693], [3.921, 7.841, -0.693], [3.921, 0.0, -0.693], [3.921, 3.921, -0.693], [0.0, 9.802, 0.693], [0.0, 1.96, 0.693], [0.0, 5.881, 0.693], [3.921, 9.802, 0.693], [3.921, 1.96, 0.693], [3.921, 5.881, 0.693], [1.96, 5.881, 2.079], [1.96, 9.802, 2.079], [1.96, 1.96, 2.079], [5.881, 5.881, 2.079], [5.881, 9.802, 2.079], [5.881, 1.96, 2.079], [1.96, 7.841, 3.465], [1.96, 0.0, 3.465], [1.96, 3.921, 3.465], [5.881, 7.841, 3.465], [5.881, 0.0, 3.465], [5.881, 3.921, 3.465], [3.921, 3.921, 4.852], [3.921, 7.841, 4.852], [3.921, 0.0, 4.852], [7.841, 3.921, 4.852], [7.841, 7.841, 4.852], [7.841, 0.0, 4.852], [3.93, 5.863, 6.284], [3.917, 9.818, 6.234], [3.924, 1.959, 6.279], [7.852, 5.877, 6.217], [7.833, 9.787, 6.232], [7.834, 1.98, 6.217], [5.879, 9.761, 7.621], [1.947, 9.751, 7.614], [5.941, 5.911, 7.649], [1.926, 5.907, 7.652], [1.934, 2.001, 7.68], [5.903, 2.006, 7.703], [1.864, 11.69, 9.02], [2.021, 7.846, 9.058], [5.801, 7.849, 9.053], [7.856, 1.822, 9.372], [1.957, 4.003, 9.15], [5.954, 11.699, 9.034], [5.946, 4.019, 9.161], [3.894, 0.642, 10.132], [3.959, 2.954, 10.191], [-0.016, 8.126, 10.296], [3.91, 7.248, 10.507], [0.064, 4.06, 10.813], [7.831, 11.769, 11.036], [3.972, 9.284, 11.59], [2.416, 11.109, 11.577], [5.411, 11.183, 11.573], [1.524, 1.987, 11.824], [2.543, 4.774, 11.726], [6.4, 2.052, 11.848], [7.946, 6.349, 11.76], [5.454, 4.822, 11.67], [7.841, 9.606, 12.116], [4.06, 2.707, 12.491], [2.286, 7.947, 12.65], [5.677, 7.871, 12.505], [3.964, 6.31, 12.884], [7.955, 3.989, 13.166], [3.697, 0.6, 13.285], [7.9, 1.774, 13.738], [7.93, 7.712, 13.742], [4.035, 10.114, 13.973], [1.515, 0.06, 14.265], [6.449, 11.808, 14.18], [3.98, 4.318, 14.193], [1.485, 5.979, 14.525], [6.446, 5.978, 14.411], [1.512, 2.965, 15.356], [1.477, 8.952, 15.263], [6.377, 2.916, 15.193], [6.433, 8.904, 15.049], [3.986, 1.134, 15.518], [3.985, 7.166, 15.09], [-0.035, 4.693, 15.822], [-0.079, 10.609, 15.777], [3.817, 3.304, 16.28], [3.762, 9.201, 16.147], [-0.046, 6.852, 16.801], [-0.018, 0.927, 16.73], [2.524, 5.098, 16.987], [2.469, 10.931, 17.031], [5.354, 5.005, 16.845], [5.368, 10.818, 16.806], [2.466, 2.011, 17.891], [2.479, 7.951, 17.848], [5.36, 2.189, 17.774], [5.307, 8.046, 17.566], [0.008, 3.875, 17.955], [-0.011, 9.755, 17.912], [4.07, 6.31, 18.378], [4.077, 0.372, 18.343], [0.061, 1.74, 18.856], [0.182, 7.685, 18.924], [3.866, 4.196, 19.317], [3.896, 10.056, 19.336], [6.401, 6.032, 19.344], [6.365, 0.066, 19.379], [1.43, 5.872, 19.542], [1.36, 0.008, 19.674], [1.388, 2.904, 20.407], [1.454, 8.98, 20.483], [6.394, 2.898, 20.386], [6.408, 8.856, 20.25], [3.829, 1.153, 20.503], [3.848, 7.103, 20.532], [-0.02, 4.686, 20.999], [-0.132, 10.595, 21.069], [4.14, 3.258, 21.381], [3.978, 9.237, 21.448], [0.115, 6.83, 21.872], [0.18, 0.842, 22.179], [2.575, 4.91, 21.959], [2.598, 10.953, 22.328], [5.496, 5.109, 21.872], [5.478, 10.941, 21.98]]}}], "notes_on_the_results": {"notes": ["in all of its cells the two crystals have mixed, so the interface isn't abrupt: the barrier there is that of the mixed layer found, and not of the contact's own crystal and face, and the interface energy includes the heat of that reaction, as far as this thin cell and short search let it go", "the search could add or remove atoms at the chemical potentials given, as if from a reservoir, and the interface energy includes what that gained; had the two crystals been their only source, with pure elements left over, the same cells would give 0.70 J/m², or less if those elements reacted in turn"]}, "run_times": ["structure search with the learned potential PET-MAD, 2 runs (135 to 196 atoms): 705 to 1,038 s each on 16 vCPUs (AMD EPYC).", "r²SCAN relaxation in our DFT code, 2 runs (135 to 196 atoms): 194 to 362 s each on 16 vCPUs (AMD EPYC, Intel Xeon).", "r²SCAN single point in our DFT code (135 atoms): 627 s on 16 vCPUs (AMD EPYC).", "r²SCAN single point in our DFT code (196 atoms): 356 s on 16 vCPUs (AMD EPYC)."]}